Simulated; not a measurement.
{"what": "The passage of one Ru atom through monolayer 1T-HfSe₂ with one Se vacancy in the upper face.", "series": ["Metals through monolayer 1T-HfSe₂ with one Se vacancy in the upper face (the metal changes)", "Ru through openings in monolayer 1T-HfSe₂ (the opening changes)", "Ru through sheets with one chalcogen vacancy in the upper face (the sheet changes)"], "method": "Plane-wave PAW DFT in our DFT code, with a smooth cutoff about 450 eV, Gaussian smearing of 0.01 eV, a dipole correction and a search for lower electronic states at each minimum and top. Structures, and every value that names no other method, are from r²SCAN+rVV10 on Γ alone, at its own lattice constant. The values of HSE06+rVV10, rev-vdW-DF2, RPBE are single points at those structures, and not their own minima or saddles. HSE06's rVV10 has our DFT code's own fitted damping. RPBE has no dispersion. Each value under energies includes the change that r²SCAN+rVV10 gave on a Γ-centred 3×3 k-mesh. The periodic cell is neutral, with one guest, and the sheet free-standing, with no substrate, metal film or field. Energies are static, with no zero-point or thermal terms, and with collinear spin and no spin–orbit coupling.", "search": "The learned potential PET-MAD-S 1.6 proposed the structures: it dropped the atom on up to ten spots of each face (or of one, where they're alike) and put it at 16 random places in the sheet, all within 2.8 Å of the defect's middle, and relaxed 13 ways through, of which 1 had its minima relaxed in DFT. The minima and tops given here were then relaxed in r²SCAN+rVV10, with every atom free and the cell fixed, the tops by a climbing elastic band. The atom was also dropped into the widest channel in r²SCAN+rVV10 itself. The path is the lowest over all those hops, which may be joined through copies by symmetry. Hops that looked far lower than the highest weren't climbed. No path was tried on which the atom stays behind in place of one of the sheet's, so a lower route may exist. The landings and the path were chosen on the coarser k-mesh. In choosing the deepest minimum, one more within 0.15 eV of the lowest was also compared on the finer one.", "lab_check": "The barriers are unchecked, as we found no measured one for a metal's passage through a known opening. Against related measurements, mostly on supported sheets or bulk crystals, r²SCAN+rVV10 missed two of our marks. Taking a top under the free atom's energy plus 0.3 eV as passable, it gave 4 of 5 reported outcomes (3 of them inferred with DFT's help), but not the only one that was blocked, Au at bilayer silica. For K on graphene it gave a binding 46% (0.46 eV) stronger, and a height just over 7% lower, than those on graphite, against marks of 25% and 7%. It met our marks on 6 bond lengths in graphene's holes (1.2% off on average; 4 are EXAFS fits of N-doped carbon powders) and on adatoms' sites and magnetism (5 of 6 right, but not Co's site).", "known_errors": "The search can miss a lower path or minimum. A second one, with other random starts and twice the effort, moved 5 of 58 random cases' barriers by over 0.1 eV: one down by 0.4 eV (53%), and four up by 8 to 14%. Another learned potential led DFT to a barrier over 0.1 eV lower in 2 of 27 (by 4 to 5%), and to such a deeper minimum in 1 of 28 (by 7% of its binding). Cells about twice as large moved 10 barriers by 0.05 eV on average (1.5% of their mean, but 45% of the smallest), and their binding energies by up to 7%, though the cases that depend most on the k-mesh weren't among them. In 4 cases VASP, on the same structures, differed by up to 0.02 eV in the barrier (at most 8%) and up to 0.13 eV in the binding energy (29% of that one).", "definitions": "A minimum counts if the guest has pulled none of the sheet's atoms from its place and lies within 3.6 Å of the defect's axis, or else only where no other was found. A landing is the lowest such one that an atom dropped from that side relaxed into, which can lie within the sheet, or at which the proposed paths stopped at over 2.1 Å from the middle on that side, if the way from there has the same top. A barrier is the path's top over that landing, so it leaves out the energy to get away again afterwards. The binding energy is the free atom's and the empty sheet's, less that of the deepest minimum that counts, which needn't lie on the path. A height is over the sheet's middle plane, as that lies about the atom. The solid metal is hcp Ru.", "doubts": ["Some of these results are doubtful; see the notes after them."], "empty_sheet": {"cell": "Hf16Se31", "unstrained_lattice_constant_A": 3.755, "faces_are_alike": false, "widest_straight_channel_radius_to_the_nuclei_A": 2.09, "cell_moment_muB": {"r²SCAN+rVV10": 0.0, "HSE06+rVV10": 0.0, "rev-vdW-DF2": 0.0, "RPBE": 0.0}, "highest_filled_and_lowest_empty_level_from_the_upper_vacuum_eV": {"r²SCAN+rVV10": [-4.99, -4.84], "HSE06+rVV10": [-5.04, -4.71]}, "about": "This is the lowest form that was found from starts near the plain cut. One whose atoms have hopped to other sites could be lower.", "largest_move_as_the_opening_relaxed_A": 0.43}, "free_atom_moment_muB": {"r²SCAN+rVV10": 4.0, "HSE06+rVV10": 4.0, "rev-vdW-DF2": 4.0, "RPBE": 4.0}, "outcome": "A trap lies on the path, out of which the atom has to climb about 1.3 eV in r²SCAN+rVV10, more than the barrier from above. In r²SCAN+rVV10 the cell's moment is 2 μB at the upper landing and 0 at the top, so the barrier assumes that the spin changes freely on the way.", "energies": {"barrier_from_above_eV": {"r²SCAN+rVV10": 0.81, "HSE06+rVV10": 0.92, "rev-vdW-DF2": 0.54, "RPBE": 0.85}, "barrier_from_below_eV": {"r²SCAN+rVV10": 1.18, "HSE06+rVV10": 1.28, "rev-vdW-DF2": 1.18, "RPBE": 1.31}, "binding_energy_eV": {"r²SCAN+rVV10": 5.42, "HSE06+rVV10": 5.14, "rev-vdW-DF2": 5.78, "RPBE": 4.69}, "top_over_the_free_atom_eV": {"r²SCAN+rVV10": -4.24, "HSE06+rVV10": -3.85, "rev-vdW-DF2": -4.61, "RPBE": -3.39}, "deepest_minimum_over_the_solid_metal_eV": {"r²SCAN+rVV10": 1.25}, "top_over_the_solid_metal_eV": {"r²SCAN+rVV10": 2.43}, "deepest_minimum_over_an_adatom_on_the_perfect_sheet_eV": {"r²SCAN+rVV10": -1.09, "HSE06+rVV10": -1.04, "rev-vdW-DF2": -0.92, "RPBE": -0.83}, "top_over_an_adatom_on_the_perfect_sheet_eV": {"r²SCAN+rVV10": 0.09, "HSE06+rVV10": 0.24, "rev-vdW-DF2": 0.26, "RPBE": 0.48}}, "agreement": {"barrier_from_above": "The 4 functionals span 0.38 eV (47% of r²SCAN+rVV10's value), and agree on the sign.", "binding_energy": "The 4 functionals span 1.09 eV (20% of r²SCAN+rVV10's value), and agree on the sign.", "top_over_the_free_atom": "The 4 functionals span 1.22 eV (29% of r²SCAN+rVV10's value), and agree on the sign."}, "landing_from_above": {"height_A": 1.75, "nearest_neighbours_A": {"Hf": [2.56, 2.56], "Se": [2.73, 2.73]}, "guest_hirshfeld_moment_muB": 1.6, "guest_bader_charge_e": -0.54, "largest_move_of_a_sheet_atom_A": 0.51, "cell_moment_muB": {"r²SCAN+rVV10": 2.0, "HSE06+rVV10": 2.0, "rev-vdW-DF2": 2.0, "RPBE": 2.0}, "highest_filled_and_lowest_empty_level_from_the_upper_vacuum_eV": {"r²SCAN+rVV10": [-5.83, -4.84], "HSE06+rVV10": [-6.03, -4.72]}}, "landing_from_below": {"height_A": -1.29, "nearest_neighbours_A": {"Se": [2.44, 2.44, 2.44], "Hf": [2.59, 2.6, 2.6]}, "guest_hirshfeld_moment_muB": 0.0, "guest_bader_charge_e": -0.65, "largest_move_of_a_sheet_atom_A": 0.43, "cell_moment_muB": {"r²SCAN+rVV10": 0.0, "HSE06+rVV10": 0.0, "rev-vdW-DF2": 0.0, "RPBE": 0.0}, "highest_filled_and_lowest_empty_level_from_the_upper_vacuum_eV": {"r²SCAN+rVV10": [-5.46, -4.99], "HSE06+rVV10": [-5.7, -4.87]}}, "top_of_the_path": {"height_A": 0.07, "nearest_neighbours_A": {"Hf": [2.49, 2.49, 2.53], "Se": [2.59, 2.76, 2.76]}, "guest_hirshfeld_moment_muB": 0.0, "guest_bader_charge_e": -0.56, "largest_move_of_a_sheet_atom_A": 0.4, "cell_moment_muB": {"r²SCAN+rVV10": 0.0, "HSE06+rVV10": 0.0, "rev-vdW-DF2": 0.0, "RPBE": 0.0}, "highest_filled_and_lowest_empty_level_from_the_upper_vacuum_eV": {"r²SCAN+rVV10": [-5.43, -4.96], "HSE06+rVV10": [-5.66, -4.85]}, "energy_of_bending_the_sheet_alone_eV": 1.11}, "path": {"about": "From above to below, in r²SCAN+rVV10, without the finer mesh. Energies count from the landing from above, and the images' include the smearing's entropy.", "steps": [{"minimum_eV": 0.0, "height_A": 1.75, "nearest_neighbours_A": {"Hf": [2.56, 2.56], "Se": [2.73, 2.73]}}, {"hop": "climbed", "top_eV": 0.32, "images_height_A": [1.75, 1.65, 1.58, 1.53, 1.57], "images_eV": [0.0, 0.32, 0.08, 0.1, 0.06], "images_cell_moment_muB": [2.0, 2.0, 0.0, 0.0, 0.0]}, {"minimum_eV": 0.06, "height_A": 1.57, "nearest_neighbours_A": {"Hf": [2.43, 2.58, 2.83], "Se": [2.58]}}, {"hop": "climbed", "top_eV": 0.55, "images_height_A": [1.57, 1.62, 1.55, 1.38, 1.0], "images_eV": [0.06, 0.14, 0.48, 0.59, -0.25], "images_cell_moment_muB": [0, 0, 0, 0, 0]}, {"minimum_eV": -0.25, "height_A": 1.0, "nearest_neighbours_A": {"Hf": [2.51, 2.52, 2.63], "Se": [2.58]}}, {"hop": "climbed", "top_eV": 1.0, "images_height_A": [1.0, 1.54, 1.01, 0.07, -0.86, -1.29], "images_eV": [-0.25, 0.45, -0.25, 1.05, 0.12, -0.35], "images_cell_moment_muB": [0, 0, 0, 0, 0, 0], "its_dips_relaxed": [{"minimum_eV": -0.25, "height_A": 1.0, "nearest_neighbours_A": {"Hf": [2.51, 2.52, 2.63], "Se": [2.58]}}]}, {"minimum_eV": -0.35, "height_A": -1.29, "nearest_neighbours_A": {"Se": [2.44, 2.44, 2.44], "Hf": [2.59, 2.6, 2.6]}}], "crosses_this_far_from_the_axis_A": 0.0}, "structures": {"about": "Cartesian positions in Å, from r²SCAN+rVV10, of the guest and of 24 of the sheet's atoms about its way.", "cell": [[15.019, 0.0, 0.0], [-7.51, 13.007, 0.0], [0.0, 0.0, 17.0]], "empty": ["Hf -2.17 1.26 -0.26", "Se -1.81 -1.05 -1.49", "Se -1.87 3.17 1.50", "Se -3.93 2.27 -1.70", "Hf 0.00 -2.51 -0.26", "Se 1.81 -3.20 1.50", "Se 0.00 -4.53 -1.70", "Hf 2.18 1.26 -0.26", "Se 3.68 0.04 1.50", "Se 1.81 -1.05 -1.49", "Hf 0.00 4.35 0.00", "Se 1.87 3.17 1.50", "Se 0.00 2.10 -1.49", "Se -1.89 5.42 -1.53", "Hf 3.77 -2.18 0.00", "Se 3.75 -4.35 -1.53", "Se 5.64 -1.08 -1.53", "Se 3.93 2.27 -1.70", "Se 1.89 5.42 -1.53", "Se -3.68 0.04 1.50", "Se -5.64 -1.08 -1.53", "Hf -3.77 -2.18 0.00", "Se -1.81 -3.20 1.50", "Se -3.75 -4.35 -1.53"], "landing_from_above": ["Ru -0.89 -0.51 1.52", "Hf -1.81 0.98 -0.34", "Se -2.00 -1.16 -1.96", "Se -1.84 3.09 1.44", "Se -3.87 2.20 -1.62", "Hf -0.06 -2.06 -0.34", "Se 1.75 -3.14 1.44", "Se -0.03 -4.45 -1.62", "Hf 1.88 1.09 -0.06", "Se 3.64 -0.02 1.59", "Se 1.96 -1.03 -1.67", "Hf -0.02 4.33 0.00", "Se 1.80 3.16 1.59", "Se 0.09 2.21 -1.67", "Se -1.89 5.42 -1.54", "Hf 3.74 -2.18 0.00", "Se 3.75 -4.34 -1.54", "Se 5.64 -1.04 -1.48", "Se 3.78 2.18 -1.44", "Se 1.93 5.41 -1.48", "Se -3.58 -0.03 1.50", "Se -5.69 -1.05 -1.54", "Hf -3.72 -2.15 -0.14", "Se -1.82 -3.08 1.50", "Se -3.75 -4.40 -1.54"], "landing_from_below": ["Ru 0.00 0.00 -1.44", "Hf -2.00 1.15 -0.25", "Se -2.10 -1.21 -1.77", "Se -1.86 3.13 1.51", "Se -3.87 2.23 -1.64", "Hf 0.00 -2.31 -0.25", "Se 1.79 -3.17 1.51", "Se 0.00 -4.47 -1.64", "Hf 2.00 1.15 -0.25", "Se 3.64 0.04 1.51", "Se 2.10 -1.21 -1.78", "Hf 0.00 4.31 0.02", "Se 1.86 3.13 1.51", "Se 0.00 2.42 -1.77", "Se -1.90 5.47 -1.50", "Hf 3.73 -2.15 0.01", "Se 3.79 -4.38 -1.50", "Se 5.68 -1.09 -1.50", "Se 3.87 2.23 -1.64", "Se 1.90 5.47 -1.50", "Se -3.64 0.04 1.51", "Se -5.68 -1.09 -1.50", "Hf -3.73 -2.15 0.01", "Se -1.79 -3.17 1.51", "Se -3.79 -4.38 -1.50"], "top_of_the_path": ["Ru -0.02 0.01 0.03", "Hf -2.15 1.24 -0.55", "Se -1.87 -1.20 -1.62", "Se -1.93 3.10 1.37", "Se -4.04 2.33 -1.86", "Hf 0.03 -2.47 0.14", "Se 1.91 -3.34 1.70", "Se 0.00 -4.43 -1.57", "Hf 2.16 1.21 0.14", "Se 3.84 0.01 1.70", "Se 1.84 -1.07 -1.42", "Hf -0.01 4.27 -0.05", "Se 1.88 3.32 1.63", "Se 0.10 2.22 -1.62", "Se -1.88 5.46 -1.57", "Hf 3.71 -2.14 0.09", "Se 3.74 -4.30 -1.48", "Se 5.60 -1.09 -1.48", "Se 3.84 2.22 -1.57", "Se 1.90 5.44 -1.53", "Se -3.65 0.12 1.37", "Se -5.67 -1.10 -1.57", "Hf -3.70 -2.13 -0.05", "Se -1.94 -3.29 1.63", "Se -3.76 -4.36 -1.53"]}, "notes_on_the_results": {"doubts": ["The finer k-mesh moved r²SCAN+rVV10's binding energy from 5.17 to 5.42 eV, so it probably depends on the cell's size too.", "The finer k-mesh moved r²SCAN+rVV10's barrier from 0.99 to 0.81 eV, so it probably depends on the cell's size too."]}, "run_times": ["relaxation with r²SCAN+rVV10 in our DFT code (3 atoms): 8 s on 8 vCPUs (AMD EPYC).", "starting structures, relaxed by the learned potential PET-MAD-S 1.6 (47 atoms): 27 s on 4 vCPUs (AMD EPYC).", "r²SCAN+rVV10 relaxations in our DFT code, with searches for lower electronic states, 24 runs (47 to 48 atoms): 92 to 647 s each on 16 vCPUs (AMD EPYC).", "a search for resting places and paths, by the learned potential PET-MAD-S 1.6 (48 atoms): 396 s on 8 vCPUs (Intel Xeon).", "r²SCAN+rVV10 climbing elastic band in our DFT code, with a search for lower electronic states at its top, 3 runs (48 atoms): 465 to 1,307 s each on 16 vCPUs (AMD EPYC).", "single points in our DFT code, with searches for lower electronic states, by r²SCAN+rVV10, rev-vdW-DF2, RPBE, 6 runs (1 to 48 atoms): 30 to 2,191 s each on 16 vCPUs (AMD EPYC, Intel Xeon 6975P-C).", "HSE06+rVV10 single point in our DFT code, started from r²SCAN+rVV10's, with searches for lower electronic states, 5 runs (1 to 48 atoms): 26 to 95 s each on one H200.", "single points in our DFT code, with searches for lower electronic states, by r²SCAN+rVV10 (47 atoms): 518 s on 16 vCPUs (AMD EPYC).", "r²SCAN+rVV10 relaxation of the solid metal in our DFT code (2 atoms): 10 s on 8 vCPUs (AMD EPYC)."]}